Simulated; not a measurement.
{"formula": "AgHg2GaSe4", "space_group": "I-42m", "property": "phonon-limited electrical resistivity", "method": {"name": "An attempt at harmonic phonons and their coupling to the electrons by linear response in r²SCAN, without spin–orbit coupling", "program": "dft", "known_error": "In our tests, several metals that have been made had an imaginary phonon in PBEsol, and of the 48 that didn't, three had one in r²SCAN."}, "notes": ["The second relaxation and the linear response have no dispersion forces.", "The remaining notes are on the crystal's structure and ground state.", "r²SCAN+rVV10 puts Cu's and Ag's filled d levels too high, so such a compound's gap is typically 0.6 to 1.1 eV too narrow, and can close."], "values": {"resistivity_300K_microohm_cm": null}, "structure": {"cell": {"a": 6.063, "c": 11.613}, "sites": [["Ag", "2a", 0, 0, 0], ["Hg", "4d", 0, 0.5, 0.25], ["Ga", "2b", 0, 0, 0.5], ["Se", "8i", 0.2346, 0.2346, 0.3849]], "relaxed_in": "r²SCAN+rVV10", "starting_structure": "a calculated one, made by putting other elements into a structure from the Materials Project or the Crystallography Open Database and relaxing it with the learned potential PET-OMat"}, "ground_state": {"method": "r²SCAN+rVV10", "program": "dft", "energy_above_hull_meV_per_atom": 14, "magnetic_order": "none"}, "notes_on_the_results": {"notes": ["No value is given. Its phonons are real at the calculated wavevectors but come out imaginary between them, as they do in a crystal that is nearly unstable, or on a mesh that is too coarse. One such is 2.2i meV, at q = (0, 0, 1) in the reciprocal axes of the cell that is given, which may be a real instability or the interpolation's fault. There were 2 runs, in which the phonons' mesh, the k-points and the Fermi surface's mesh stood for supercells of the following widths. At 12, 35 and 94 Å, some phonons came out imaginary between the calculated wavevectors. At 17, 34 and 101 Å, the run couldn't be completed. For the linear response, the crystal was first relaxed again in r²SCAN, where its volume is 1.8% larger. Spin–orbit coupling is left out, which may matter with Hg."]}, "run_times": {"this_property": ["r²SCAN single point, 2 runs (8 atoms): 12 s (75 k-points) and 37 s (432 k-points) on 4 vCPUs (Intel Xeon).", "r²SCAN relaxation (8 atoms, 200 k-points, 5 steps): 42 s on 4 vCPUs (Intel Xeon).", "r²SCAN DFPT electron–phonon coupling with its ground state, Boltzmann resistivity and Eliashberg equations, stopped early after an imaginary phonon (8 atoms, 243 k-points, 9-point q-mesh): 54 min on 60 vCPUs (Intel Xeon).", "r²SCAN DFPT electron–phonon coupling with its ground state, Boltzmann resistivity and Eliashberg equations, stopped by an error (8 atoms, 128 k-points, 16-point q-mesh): 90 min on 60 vCPUs (Intel Xeon).", "Together these used 144 vCPU-hours."]}}